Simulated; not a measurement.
{"material": "amorphous SiO₂/largely crystalline HfO₂ with an oxide layer of 75% Ta and 25% V", "family": "dipole layers between amorphous silica and largely crystalline hafnia", "design": {"dopant": "Ta", "codopant": "V", "share": 25}, "added_cations_1e14_per_cm2": {"Ta": 5.44, "V": 1.81}, "method": "Learned potentials made this structure. NEP89 quenched the two films, and PET-MAD relaxed them, and then, with every mass set to 25 u, melted the middle of the stack at 5000 K, held it at 3200 K for 4.5 ps, cooled it to 1400 K in 9 ps and then to 100 K, and relaxed it. r²SCAN at 500 eV (PAW, Γ point, dipole correction) then relaxed it for up to 12 steps, towards 0.12 eV/Å. Atoms tagged 0 stayed where the potentials put them, and those tagged 2 moved as one body. The undoped stacks' and crystalline oxides' values were calculated beforehand in the DFT code, with the same PAW files. A threshold shift is the vacuum step of a blank, which is the same stack with a layer of HfO₂, less this stack's.", "check_against_measurements": "This method missed its check: for six elements, differences between mean shifts were 0.32 V off, where 0.25 was allowed and predicting no change gives 0.44. That supports a large change's direction, and not its size. The other quantities are unchecked. No measured shift was compared for V.", "limits": "There is no silicon channel, gate metal or fixed charge, and the layer was put at the interface by hand. The potentials have no explicit long-range electrostatics. PET-MAD's energies favour large dipoles more than r²SCAN's do, so it probably exaggerates differences between layers. The slab's free faces can set its gap. The melt's height is fixed by an assumed volume for each oxide, which the added thickness mostly repeats.", "note": "This is one small glass. Its step scatters from glass to glass by 0.6 to 1.2 V, depending on the layer, so only the mean of many is a prediction. A state's shares are as the DFT code divides it among the atoms, and another division would give other shares.", "zero_of_the_shifts": "The blank only adds HfO₂ to HfO₂, which should shift nothing, yet its vacuum step lies 0.26 ± 0.05 V from that of the stack with no layer, for an unknown cause. So the zero of these shifts is unsure by about that much, and those from the blank were mostly more negative than the measured ones. This layer's mean shift is negative from the blank and positive from the stack with no layer, so the calculation doesn't show which way it moves a threshold.", "threshold_shift_of_all_cells_V": {"mean": -0.199, "standard_error": 0.051, "cells": 126, "mean_from_the_stack_with_no_layer": 0.058}, "r2SCAN": {"vacuum_step_hafnia_less_silica_eV": -1.636, "slab_gap_eV": 3.002, "highest_filled_state_shares": {"O": 0.96, "Si": 0.01, "Hf": 0.01, "Ta": 0.01, "V": 0.01}, "lowest_empty_state_shares": {"O": 0.29, "Si": 0.0, "Hf": 0.03, "Ta": 0.04, "V": 0.64}, "threshold_shift_V": -0.218, "largest_force_left_eV_per_angstrom": 0.298, "dopants": {"Ta": {"effective_coordination_number": 5.06, "oxygen_bond_angstrom": 1.946, "share_of_its_oxygens_on_Si": 0.31, "share_of_its_oxygens_on_Hf": 0.62}, "V": {"effective_coordination_number": 3.65, "oxygen_bond_angstrom": 1.693, "share_of_its_oxygens_on_Si": 0.0, "share_of_its_oxygens_on_Hf": 0.62}}, "Si_O_Si_bridges": 43, "oxygens_on_one_Si": 10, "O_O_bonds": 0}, "structure_from_the_learned_potentials": {"cell_angstrom": [10.5, 10.5, 29.0], "elements": "O O O O O O O O O O Si O O Si O Si O Si Si Si O O Si O Si Si O O O O O O O O O Si Si Si Si O O O O Si Si Si Si O O O O O O Si O Si Si Si O Si Si O O O Si O O O O O O O Hf O O Hf O O O Hf Hf O Hf O Hf Hf Hf Hf O Hf O O Hf O O O Hf Hf Hf O O O O O O O O O O O O Hf Hf O Hf Hf O O O Hf O O Hf O O O O O Hf O O O O O O Hf O O Hf O O O O Hf O O Ta Ta O O V O O O Ta O O O O Ta O V O O O O O O Ta O Ta O", "tags": "0000001010011001100101110011100000010111111100110101001010111010101111111112112222111122112121221122222111122212112212111111212121221221221122221111111111111111111111111111", "positions_angstrom": [[5.554, 1.892, 5.988], [6.562, 4.452, 5.479], [10.26, 9.547, 7.425], [0.335, 1.472, 8.544], [4.855, 10.169, 7.352], [3.696, 0.195, 5.011], [8.311, 6.14, 10.648], [0.95, 10.071, 5.098], [1.252, 9.735, 12.793], [6.982, 8.707, 7.453], [5.445, 3.518, 6.282], [3.912, 7.267, 13.641], [4.395, 0.57, 11.277], [2.313, 3.588, 5.915], [0.058, 5.784, 7.69], [3.555, 6.909, 9.32], [1.924, 6.018, 12.489], [0.138, 5.9, 6.076], [1.889, 1.726, 8.147], [3.454, 6.562, 12.272], [4.656, 7.613, 8.257], [2.017, 6.947, 8.817], [7.178, 6.325, 15.448], [8.265, 3.949, 9.225], [2.177, 0.62, 5.472], [10.296, 10.442, 8.754], [7.816, 5.25, 14.363], [1.903, 1.459, 11.555], [8.78, 3.838, 11.804], [8.821, 9.131, 5.394], [3.919, 3.954, 5.824], [5.776, 3.847, 7.872], [0.394, 7.495, 5.726], [2.238, 0.575, 7.08], [6.264, 9.827, 5.212], [5.676, 10.11, 11.245], [7.304, 8.705, 5.84], [3.34, 1.682, 10.817], [0.556, 6.299, 9.123], [8.494, 6.613, 16.412], [8.794, 0.004, 9.374], [6.131, 4.914, 10.091], [3.58, 7.462, 10.878], [0.651, 6.437, 13.403], [7.601, 5.665, 5.922], [6.919, 4.729, 8.676], [8.548, 10.375, 10.983], [5.514, 9.152, 12.543], [7.612, 5.646, 7.544], [3.753, 5.297, 9.434], [9.173, 5.46, 5.475], [9.759, 0.639, 11.763], [2.057, 3.175, 7.463], [10.387, 9.056, 5.882], [0.791, 10.008, 10.038], [5.102, 0.3, 5.868], [4.625, 4.579, 10.599], [5.566, 8.991, 8.218], [0.128, 5.008, 10.092], [0.849, 0.185, 11.565], [9.047, 4.681, 10.432], [7.103, 7.134, 5.385], [4.457, 5.32, 12.026], [1.957, 2.213, 5.049], [9.253, 7.387, 11.082], [1.336, 4.87, 5.565], [5.767, 9.392, 9.776], [8.52, 8.78, 11.355], [4.13, 3.09, 10.926], [10.266, 7.537, 9.818], [3.012, 1.541, 9.254], [7.088, 0.443, 11.393], [4.928, 8.509, 18.515], [1.423, 1.933, 20.036], [8.536, 4.646, 20.192], [1.51, 7.403, 22.456], [3.72, 2.035, 14.366], [8.559, 1.836, 20.388], [8.51, 6.037, 23.932], [10.26, 4.738, 23.561], [5.013, 2.154, 22.459], [5.013, 6.034, 23.928], [10.382, 5.616, 19.951], [5.005, 1.908, 20.327], [3.196, 0.577, 19.854], [8.658, 8.141, 18.343], [6.758, 9.986, 23.558], [6.763, 4.741, 23.559], [3.333, 2.092, 18.464], [6.683, 0.48, 19.888], [6.759, 8.514, 22.166], [1.61, 8.617, 16.534], [1.509, 2.152, 22.46], [9.669, 1.465, 18.118], [1.509, 8.843, 23.981], [8.508, 0.785, 23.936], [4.008, 5.962, 16.414], [6.84, 5.839, 19.867], [10.258, 9.988, 23.559], [3.261, 3.263, 22.175], [10.26, 3.264, 22.173], [8.507, 8.843, 23.978], [5.014, 3.594, 23.986], [10.213, 6.668, 18.16], [3.618, 4.585, 18.076], [4.895, 7.18, 20.307], [4.984, 4.679, 20.132], [5.007, 0.784, 23.931], [10.26, 8.514, 22.169], [3.26, 8.515, 22.169], [1.029, 7.644, 14.354], [8.51, 7.402, 22.454], [9.971, 1.763, 16.092], [1.907, 4.662, 20.03], [5.009, 7.402, 22.454], [3.261, 4.738, 23.561], [10.475, 3.851, 18.932], [1.511, 6.033, 23.929], [6.836, 4.428, 18.421], [8.495, 3.157, 18.763], [6.831, 1.943, 18.528], [10.305, 9.326, 18.414], [5.182, 3.132, 18.575], [3.738, 4.651, 14.962], [8.511, 3.595, 23.986], [5.011, 9.831, 20.114], [10.258, 5.985, 21.974], [5.124, 2.821, 16.517], [8.51, 2.151, 22.461], [3.247, 9.68, 18.339], [1.51, 3.592, 23.989], [3.253, 0.736, 21.974], [8.639, 7.109, 20.236], [3.26, 5.987, 21.975], [10.256, 0.736, 21.976], [1.614, 8.484, 18.535], [5.01, 8.842, 23.982], [6.757, 0.736, 21.975], [10.167, 0.417, 19.776], [1.562, 7.115, 20.242], [1.507, 0.783, 23.933], [6.762, 5.986, 21.971], [6.763, 3.265, 22.172], [3.259, 9.989, 23.559], [1.216, 2.505, 16.84], [6.265, 3.024, 13.785], [1.824, 3.347, 18.351], [10.19, 5.44, 16.404], [8.286, 9.775, 19.694], [1.406, 5.096, 17.058], [7.076, 10.424, 16.424], [3.344, 7.013, 18.32], [0.384, 0.266, 15.262], [3.422, 9.73, 14.632], [1.588, 9.399, 14.782], [6.071, 10.21, 15.073], [6.11, 10.102, 17.887], [4.597, 7.92, 16.292], [1.496, 9.912, 20.094], [3.43, 5.792, 19.871], [0.105, 5.366, 14.544], [4.706, 3.15, 14.885], [6.708, 7.382, 18.495], [9.262, 2.626, 14.344], [6.651, 7.575, 14.598], [5.932, 5.626, 16.209], [7.925, 1.341, 16.163], [8.208, 9.207, 16.597], [5.051, 8.686, 14.359], [9.939, 6.846, 12.441], [8.001, 3.62, 13.517], [9.262, 3.882, 16.725]]}, "structure_after_r2SCAN": {"cell_angstrom": [10.5, 10.5, 29.0], "elements": "O O O O O O O O O O Si O O Si O Si O Si Si Si O O Si O Si Si O O O O O O O O O Si Si Si Si O O O O Si Si Si Si O O O O O O Si O Si Si Si O Si Si O O O Si O O O O O O O Hf O O Hf O O O Hf Hf O Hf O Hf Hf Hf Hf O Hf O O Hf O O O Hf Hf Hf O O O O O O O O O O O O Hf Hf O Hf Hf O O O Hf O O Hf O O O O O Hf O O O O O O Hf O O Hf O O O O Hf O O Ta Ta O O V O O O Ta O O O O Ta O V O O O O O O Ta O Ta O", "tags": "0000001010011001100101110011100000010111111100110101001010111010101111111112112222111122112121221122222111122212112212111111212121221221221122221111111111111111111111111111", "positions_angstrom": [[5.554, 1.892, 5.988], [6.562, 4.452, 5.479], [10.26, 9.547, 7.425], [0.335, 1.472, 8.544], [4.855, 10.169, 7.352], [3.696, 0.195, 5.011], [8.326, 6.192, 10.7], [0.95, 10.071, 5.098], [1.402, 9.622, 12.67], [6.982, 8.707, 7.453], [5.445, 3.518, 6.282], [4.187, 7.39, 13.809], [4.456, 0.666, 11.226], [2.313, 3.588, 5.915], [0.058, 5.784, 7.69], [3.576, 6.998, 9.383], [2.134, 6.44, 12.526], [0.138, 5.9, 6.076], [1.889, 1.726, 8.147], [3.708, 6.782, 12.348], [4.656, 7.613, 8.257], [2.02, 7.099, 8.918], [7.523, 6.602, 15.282], [8.298, 4.009, 9.231], [2.177, 0.62, 5.472], [10.296, 10.442, 8.754], [7.995, 5.405, 14.255], [1.933, 1.437, 11.573], [9.014, 3.902, 11.726], [8.821, 9.131, 5.394], [3.919, 3.954, 5.824], [5.776, 3.847, 7.872], [0.394, 7.495, 5.726], [2.238, 0.575, 7.08], [6.264, 9.827, 5.212], [5.752, 10.24, 11.133], [7.304, 8.705, 5.84], [3.351, 1.751, 10.825], [0.55, 6.431, 9.073], [8.943, 6.862, 16.118], [8.812, 0.076, 9.364], [6.123, 4.933, 10.076], [3.785, 7.612, 10.904], [0.749, 6.75, 13.273], [7.601, 5.665, 5.922], [6.919, 4.729, 8.676], [8.559, 10.448, 10.964], [5.686, 9.166, 12.319], [7.612, 5.646, 7.544], [3.709, 5.386, 9.527], [9.173, 5.46, 5.475], [9.826, 0.571, 11.784], [2.057, 3.175, 7.463], [10.387, 9.056, 5.882], [0.822, 9.99, 10.003], [5.102, 0.3, 5.868], [4.627, 4.659, 10.647], [5.566, 8.991, 8.218], [0.185, 5.176, 10.092], [0.908, 0.147, 11.519], [9.116, 4.784, 10.384], [7.103, 7.134, 5.385], [4.573, 5.45, 12.063], [1.957, 2.213, 5.049], [9.222, 7.516, 10.959], [1.336, 4.87, 5.565], [5.827, 9.49, 9.708], [8.414, 8.854, 11.264], [4.063, 3.196, 10.998], [10.103, 7.647, 9.596], [3.011, 1.602, 9.266], [7.131, 0.608, 11.319], [5.622, 8.95, 18.115], [2.099, 2.497, 19.625], [9.251, 5.166, 19.794], [2.236, 7.954, 22.042], [4.189, 2.247, 14.21], [9.288, 2.361, 19.985], [9.235, 6.588, 23.518], [10.986, 5.289, 23.147], [5.738, 2.705, 22.045], [5.738, 6.586, 23.514], [11.063, 6.164, 19.54], [5.736, 2.432, 19.913], [3.94, 1.039, 19.453], [9.362, 8.672, 17.96], [7.484, 10.538, 23.144], [7.488, 5.292, 23.145], [4.031, 2.526, 18.086], [7.409, 1.008, 19.476], [7.484, 9.065, 21.752], [2.503, 8.587, 16.186], [2.235, 2.703, 22.047], [10.401, 1.981, 17.756], [2.234, 9.394, 23.568], [9.233, 1.336, 23.522], [4.19, 6.504, 15.931], [7.547, 6.346, 19.456], [10.983, 10.54, 23.145], [3.986, 3.815, 21.761], [10.986, 3.815, 21.759], [9.232, 9.395, 23.564], [5.739, 4.145, 23.572], [10.869, 7.201, 17.748], [4.162, 4.995, 17.727], [5.596, 7.68, 19.907], [5.694, 5.179, 19.713], [5.732, 1.336, 23.517], [10.986, 9.065, 21.755], [3.985, 9.066, 21.755], [0.89, 7.77, 14.528], [9.235, 7.953, 22.04], [10.745, 2.174, 15.77], [2.549, 5.185, 19.681], [5.734, 7.954, 22.041], [3.987, 5.289, 23.147], [11.172, 4.493, 18.392], [2.236, 6.584, 23.516], [7.547, 4.93, 18.024], [9.203, 3.685, 18.353], [7.554, 2.457, 18.131], [11.048, 9.844, 17.96], [5.886, 3.632, 18.134], [4.286, 4.847, 14.797], [9.236, 4.146, 23.572], [5.731, 10.359, 19.684], [10.983, 6.536, 21.56], [5.82, 3.079, 16.194], [9.236, 2.703, 22.047], [3.924, 10.124, 17.966], [2.235, 4.143, 23.575], [3.978, 1.287, 21.561], [9.363, 7.638, 19.845], [3.986, 6.538, 21.561], [10.981, 1.287, 21.562], [2.308, 8.938, 18.19], [5.735, 9.394, 23.568], [7.483, 1.288, 21.561], [10.881, 0.919, 19.392], [2.23, 7.658, 19.855], [2.232, 1.335, 23.519], [7.487, 6.538, 21.558], [7.488, 3.816, 21.758], [3.984, 10.541, 23.146], [1.95, 3.046, 16.425], [6.776, 3.07, 13.557], [2.523, 3.797, 18.008], [10.753, 5.896, 16.026], [9.031, 10.297, 19.301], [2.104, 5.723, 16.413], [7.756, 10.751, 15.968], [4.025, 7.443, 17.985], [1.122, 0.469, 15.222], [3.781, 9.965, 14.216], [2.017, 9.5, 14.565], [6.65, 10.575, 14.625], [6.877, 10.554, 17.476], [5.204, 8.512, 16.072], [2.2, 10.447, 19.719], [4.129, 6.242, 19.498], [0.253, 5.449, 14.14], [5.217, 3.377, 14.617], [7.432, 7.918, 18.15], [9.917, 2.765, 14.048], [7.077, 7.842, 14.333], [6.198, 6.142, 16.093], [8.627, 1.645, 15.853], [8.895, 9.53, 16.117], [5.55, 9.054, 14.223], [10.133, 7.193, 12.24], [8.478, 3.78, 13.498], [9.878, 4.246, 16.324]]}, "run_times": ["melt and quench of 2 cells with the learned potential PET-MAD, 64 runs (172 atoms): 2,149 to 5,078 s each on 4 vCPUs (AMD EPYC, Intel Xeon).", "r²SCAN relaxation, 128 runs (172 atoms): 144 to 738 s each on 16 vCPUs (AMD EPYC, Intel Xeon).", "HSE06 single point, 4 runs (172 atoms): 580 to 1,245 s each on 16 vCPUs (AMD EPYC, Intel Xeon)."]}